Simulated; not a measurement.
{"formula": "Ta2Fe3Ru", "space_group": "P6_3/mmc", "property": "altermagnetism and spin splitting", "method": {"name": "r²SCAN", "program": "dft", "known_error": "Its classing of a given order agreed with a second analysis for all 137 antiferromagnets in our tests, so it is as sure as the calculated order and structure."}, "notes": ["The values leave out spin–orbit coupling.", "The remaining notes are on the crystal's structure and ground state.", "r²SCAN puts the magnetic metals Cr, Fe and Co too low in energy beside many of their compounds, so one that has been made can seem unstable, most of all where that element is among its competing phases.", "r²SCAN can give a metal moments that are too large, or that the real one lacks, and can choose the wrong order."], "values": {"is_altermagnet": false, "largest_spin_moment_within_a_sphere_μB": 2.52, "best_other_order_less_best_altermagnet_meV_per_magnetic_atom": -164}, "structure": {"cell": {"a": 4.875, "c": 8.124}, "sites": [["Ta", "4f", "1/3", "2/3", 0.06], ["Fe", "6h", 0.8276, 0.6552, 0.25], ["Ru", "2a", 0, 0, 0]], "relaxed_in": "r²SCAN", "starting_structure": "a calculated one from the Alexandria database"}, "ground_state": {"method": "r²SCAN", "program": "dft", "energy_above_hull_meV_per_atom": 55, "magnetic_order": "antiferromagnetic"}, "notes_on_the_results": {"notes": ["In the calculated order, spins are parallel out to 4.22 Å, and opposed in all of the Fe–Fe pairs at 4.31 Å and in none at 4.88 Å. The real crystal's pattern can be another.", "It isn't an altermagnet, since an inversion takes one spin's atoms to the other's, which makes the two spins' bands the same at every k-point. Of the orders that were searched, the best altermagnet lies 164 meV per Fe higher. That compares the best order of each sort on the structure and k-points of the search's rougher runs, and so leaves out what each gains by relaxing."]}}